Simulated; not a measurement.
{"series": "Exchange of X in Mo(NtBu)2X2 with NH3, in the gas", "what_changes": "the ligand X", "about": "These values are gathered from the members' own records, and the series may have further members that aren't given here. A pair of members is compared in the methods that have both. The methods disagree on it if two put it in opposite orders, each by more than any stated margin, and it's otherwise too close to tell if one is within that margin. Signs are counted likewise. A percentage is null where the mean size is within the margin. Agreement between methods doesn't show that they're right.", "quantities": [{"quantity": "the reaction's enthalpy at 298 K, in kJ/mol", "methods_and_checks": ["Single points, in Gaussian bases, on PBE0-D3(BJ) structures, with shared vibrational and spin–orbit terms. CCSD(T) is in a triple-zeta basis, with MP2's correction to quadruple zeta. A member may never have been made. The check that follows covers only the members that are marked as within it. On 30 measured exchange enthalpies (nearly all the mean, per ligand, of replacing all of a centre's halides, methyls or hydrides with HF or water), ωB97M-V is off by a mean of 5 kJ/mol (11%), and passes the marks that were set beforehand."], "members": [{"member": "Mo(NtBu)2(NMe2)2 (X = NMe2, dimethylamido)", "ωB97M-V": 12.2, "PBE0-D3(BJ)": 15.9, "r²SCAN-D4": 16.1, "ωB97M(2)": 18.0}, {"member": "Mo(NtBu)2(StBu)2 (X = StBu, tert-butanethiolato)", "ωB97M-V": 46.0, "PBE0-D3(BJ)": 56.9, "r²SCAN-D4": 53.0, "ωB97M(2)": 58.9}, {"member": "Mo(NtBu)2(Me-amd)2 (X = Me-amd, N,N'-dimethylacetamidinato)", "ωB97M-V": 44.9, "PBE0-D3(BJ)": 37.0, "r²SCAN-D4": 45.4, "ωB97M(2)": 55.1}], "agreement": {"margin": 4.0, "all methods": {"on_each_member's_sign": {"agree": 3, "disagree": 0}, "on_each_pair's_order": {"agree": 2, "disagree": 0, "too_close_to_tell": 1}}, "PBE0-D3(BJ) against ωB97M-V": {"on_each_member's_sign": {"agree": 3, "disagree": 0}, "on_each_pair's_order": {"agree": 2, "disagree": 0, "too_close_to_tell": 1}, "mean_difference": 2.23, "mean_absolute_difference_as_percent_of_the_mean_size": 21.8, "mean_absolute_difference_in_changes_between_members_as_percent_of_their_mean_size": 55.6}, "r²SCAN-D4 against ωB97M-V": {"on_each_member's_sign": {"agree": 3, "disagree": 0}, "on_each_pair's_order": {"agree": 2, "disagree": 0, "too_close_to_tell": 1}, "mean_difference": 3.8, "mean_absolute_difference_as_percent_of_the_mean_size": 11.1, "mean_absolute_difference_in_changes_between_members_as_percent_of_their_mean_size": 19.2}, "ωB97M(2) against ωB97M-V": {"on_each_member's_sign": {"agree": 3, "disagree": 0}, "on_each_pair's_order": {"agree": 2, "disagree": 0, "too_close_to_tell": 1}, "mean_difference": 9.63, "mean_absolute_difference_as_percent_of_the_mean_size": 28.0, "mean_absolute_difference_in_changes_between_members_as_percent_of_their_mean_size": 21.0}}}, {"quantity": "the saddle point's enthalpy over the separate reactants at 298 K, in kJ/mol", "methods_and_checks": ["Single points, in Gaussian bases, on PBE0-D3(BJ) structures, with shared vibrational and spin–orbit terms. CCSD(T) is in a triple-zeta basis, with MP2's correction to quadruple zeta. A member may never have been made. The check that follows covers only the members that are marked as within it. A check on 9 measured activation energies (of β-hydride elimination from alkyls of B, Al and Ga, and of the decay of SiH4, Si2H6 and GeH4) missed its marks, as only 5 gave a saddle in PBE0. With ωB97M-V added for such saddles, 9 of the same cases give one, and ωB97M-V is off by a mean of 10 kJ/mol (6.3%), and most on Si2H6, whose saddle lies under its products. Its changes between like molecules are 83% off, and too few are clear for a verdict. Any complex of the two reactants isn't calculated here. Where a Lewis acid meets a base such as NH3 or H2O, the barrier from their complex can be higher by 100 kJ/mol or more."], "members": [{"member": "Mo(NtBu)2(NMe2)2 (X = NMe2, dimethylamido)", "ωB97M-V": 50.2, "PBE0-D3(BJ)": 40.3, "r²SCAN-D4": 37.8, "ωB97M(2)": 45.1}, {"member": "Mo(NtBu)2(StBu)2 (X = StBu, tert-butanethiolato)", "ωB97M-V": 86.5, "PBE0-D3(BJ)": 85.1, "r²SCAN-D4": 87.4, "ωB97M(2)": 89.8}, {"member": "Mo(NtBu)2(Me-amd)2 (X = Me-amd, N,N'-dimethylacetamidinato)", "note": "PBE0-D3(BJ) gave no saddle here that could be followed down to both sides, so for this barrier the structures and vibrations of the saddle and the reactants are ωB97M-V's. In enthalpy the saddle lies below the separate products, so parting those takes more than this barrier.", "ωB97M-V": 23.9, "PBE0-D3(BJ)": 14.4, "r²SCAN-D4": 10.6, "ωB97M(2)": 21.9}], "agreement": {"margin": 4.0, "all methods": {"on_each_member's_sign": {"agree": 3, "disagree": 0}, "on_each_pair's_order": {"agree": 3, "disagree": 0}}, "PBE0-D3(BJ) against ωB97M-V": {"on_each_member's_sign": {"agree": 3, "disagree": 0}, "on_each_pair's_order": {"agree": 3, "disagree": 0}, "mean_difference": -6.93, "mean_absolute_difference_as_percent_of_the_mean_size": 13.0, "mean_absolute_difference_in_changes_between_members_as_percent_of_their_mean_size": 13.6}, "r²SCAN-D4 against ωB97M-V": {"on_each_member's_sign": {"agree": 3, "disagree": 0}, "on_each_pair's_order": {"agree": 3, "disagree": 0}, "mean_difference": -8.27, "mean_absolute_difference_as_percent_of_the_mean_size": 16.6, "mean_absolute_difference_in_changes_between_members_as_percent_of_their_mean_size": 22.7}, "ωB97M(2) against ωB97M-V": {"on_each_member's_sign": {"agree": 3, "disagree": 0}, "on_each_pair's_order": {"agree": 3, "disagree": 0}, "mean_difference": -1.27, "mean_absolute_difference_as_percent_of_the_mean_size": 6.5, "mean_absolute_difference_in_changes_between_members_as_percent_of_their_mean_size": 13.4}}}]}